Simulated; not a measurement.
{"property": "XPS core-level shifts at a defect", "host": "crystalline InGaZnO₄, with Ga and Zn ordered in rows", "formula": "InGaZnO4", "space_group": "P2/m", "defect": "Al on a site of Zn next to a vacancy of In", "symbol": "Al_Zn–v_In(-2)", "charge": -2, "series": ["Core-level shifts of Al in crystalline InGaZnO₄, with Ga and Zn ordered in rows", "Core-level shifts of the host's atoms around a guest on a site of Zn next to a vacancy of In in crystalline InGaZnO₄, with Ga and Zn ordered in rows"], "method": "Every value is calculated by DFT, and not measured, in the plane-wave PAW program VASP 6.6.1. The cell has 168 sites, on a lattice from r²SCAN in our DFT code, with one mean-value k-point, a cutoff of 410 eV, a finer grid for the density than usual and the PAW files Al_GW, Ga_d_GW, In_d, O and Zn. The start is the lowest state of this charge in an earlier search of many sites, shapes and spins, in r²SCAN and HSE06. Its relaxation is in the meta-GGA r²SCAN, as a closed shell. That state's bonds, charges and core levels are used to choose at most three atoms, within 5.5 Å of the defect. On that structure, r²SCAN, the screened hybrid HSE06 and the GGA PBEsol give each one's binding energy as the difference of two total energies (ΔSCF), without and with a whole core hole. Its electron leaves the cell, the valence electrons relax, and the atoms and the other core electrons are held. The hole has no spin, and there is no spin–orbit coupling. Such an energy holds a constant of the PAW file, so only its shift is given, from a reference in the same supercell. Our own code aligns each cell with the perfect one by its far atoms' core levels, and takes out the potential of a charged defect's images, as Kumagai and Oba's point charges (Phys. Rev. B 89, 195205) in the crystal's calculated static permittivity. Bader charges are from critic2, with the smooth valence density summed in the whole density's basins, so they can differ from all-electron ones. The warm-ups start from neutral atoms' density, which in a charged cell draws a harmless warning from VASP's mixer (BRMIX).", "definitions": "A positive shift is to a higher binding energy. It's that between two peaks of one sample, with one Fermi level, in the limit of few defects. A defect that moves the Fermi level also moves all the peaks together, which isn't counted. A charged defect's own potential is counted, with no screening by free carriers or by a nearby defect of the other sign. The initial-state part is from the Kohn–Sham core level in the ground state, and the screening part is the rest, which is negative where the electrons screen the hole better than at the reference. The final state is the one that an SCF with a closed shell reached, and there are no satellites, widths or intensities. Few atoms lie beside a dilute defect, so a shift doesn't show that its peak could be seen. A small v is a vacancy.", "lab_check": "This method missed its lab check, whose mark was a mean miss of 25%. On 36 shifts of a host's atom with one or two known bonds changed, r²SCAN's mean miss was 0.63 eV, or 56% of the measured shifts' mean size (59% in HSE06 and 52% in PBEsol). Of the 34 that were measured at 0.3 eV or more, it gave 33 the right sign and 1 almost no shift, but it gave the smaller shift of Si–H in silicon the wrong sign. All are lines of O, C, Si, Ge or As, so no metal's line was checked, and none was measured at a lone defect in a bulk crystal. They are of the same bond at a surface, at an interface or in a film, where its strain, screening and charge differ. Our shift was too large in 13 of the 14 where our defect was charged (mostly O–H), and too small in 15 of the 22 where it was neutral. On 6 shifts between two forms of a guest, mostly in heavily doped or implanted samples, r²SCAN's mean miss was 2.55 eV (89%), with every sign right. Most of that miss is from two shifts in SiO₂ between forms of opposite charge, which it made about 2.5 times too large.", "known_error": "In our tests in r²SCAN, a cell about twice as large moved 35 shifts at 16 charged defects by a mean 0.02 eV (1.5% of their mean size) and at most 0.08, and 12 shifts at 6 neutral ones by a mean 0.04 eV (6%) and at most 0.15, at a deep defect in silicon. A cutoff of 600 eV with harder PAW files for the light elements moved 20 shifts by a mean 0.01 eV (0.7%). Like atoms' core levels in the perfect cells differ by up to 0.04 eV, and mostly by under 0.01, so a shift of under 0.1 eV means little. Searching 61 defects again, with three times the random moves, found a lower state at 7 of their 183 stable charges (4%).", "notes": ["In our tests on a few gas molecules, the frozen core of this PAW file for Al put two Al 2p shifts a mean 0.15 eV (12%) off all-electron ΔSCF's in PySCF."], "lines": [{"line": "Al 2p", "atom": "Al1", "which": "the defect's own Al", "neighbours_in_r²SCAN": "4 O at 1.75 to 1.83 Å", "Bader_charge_in_r²SCAN_e": 2.49, "against": "the line of Al_Ga(0) in the same crystal", "shift_eV": {"r²SCAN": -0.39, "HSE06": -0.37, "PBEsol": -0.39}, "agreement_between_methods": "The three methods agree on the sign. They span 0.02 eV, or 5% of their mean size.", "parts_in_r²SCAN_eV": {"initial_state": -0.41, "screening": 0.02}, "alignment_and_images_included_in_r²SCAN_eV": -0.64, "reference_sites_in_r²SCAN": [{"neighbours": "5 O at 1.80 to 2.08 Å", "Bader_charge_e": 2.5}]}, {"line": "O 1s", "atom": "O2", "which": "the O whose bonds the defect changes most, or one of several such, which is on or near a site of its own, 1.7 Å from the nearest part of the defect", "neighbours_in_r²SCAN": "1 Al at 1.75 Å and 2 In at 2.11 Å", "Bader_charge_in_r²SCAN_e": -1.43, "against": "the line of O on the same kind of site in the perfect crystal", "shift_eV": {"r²SCAN": -0.99, "HSE06": -1.01, "PBEsol": -1.01}, "shift_from_the_mean_line_of_all_its_sites_eV": {"r²SCAN": -1.23, "HSE06": -1.25, "PBEsol": -1.24}, "agreement_between_methods": "The three methods agree on the sign. They span 0.02 eV, or 2% of their mean size.", "parts_in_r²SCAN_eV": {"initial_state": -1.46, "screening": 0.47}, "alignment_and_images_included_in_r²SCAN_eV": -0.65, "reference_sites_in_r²SCAN": [{"share": 0.25, "neighbours": "2 Ga at 1.88 to 2.15 Å and 2 Zn at 1.97 to 1.98 Å", "Bader_charge_e": -1.3, "shift_from_the_mean_eV": 0.07}, {"share": 0.25, "neighbours": "2 Ga at 1.89 to 1.90 Å and 2 Zn at 1.99 to 2.34 Å", "Bader_charge_e": -1.3, "shift_from_the_mean_eV": 0.27}, {"is_this_atom's": true, "share": 0.25, "neighbours": "1 Zn at 1.98 Å and 3 In at 2.15 to 2.17 Å", "Bader_charge_e": -1.28, "shift_from_the_mean_eV": -0.24}, {"share": 0.25, "neighbours": "1 Ga at 1.94 Å and 3 In at 2.21 to 2.23 Å", "Bader_charge_e": -1.3, "shift_from_the_mean_eV": -0.1}]}, {"line": "O 1s", "atom": "O7", "which": "of the O at and around the defect, the one with the largest initial-state shift, which is on or near a site of its own, 2.4 Å from the nearest part of the defect", "neighbours_in_r²SCAN": "1 Zn at 1.88 Å and 2 In at 2.06 Å", "Bader_charge_in_r²SCAN_e": -1.26, "against": "the line of O on the same kind of site in the perfect crystal", "shift_eV": {"r²SCAN": -1.59, "HSE06": -1.64, "PBEsol": -1.52}, "shift_from_the_mean_line_of_all_its_sites_eV": {"r²SCAN": -1.82, "HSE06": -1.87, "PBEsol": -1.75}, "agreement_between_methods": "The three methods agree on the sign. They span 0.12 eV, or 8% of their mean size.", "parts_in_r²SCAN_eV": {"initial_state": -1.72, "screening": 0.13}, "alignment_and_images_included_in_r²SCAN_eV": -0.61, "reference_sites_in_r²SCAN": [{"share": 0.25, "neighbours": "2 Ga at 1.88 to 2.15 Å and 2 Zn at 1.97 to 1.98 Å", "Bader_charge_e": -1.3, "shift_from_the_mean_eV": 0.07}, {"share": 0.25, "neighbours": "2 Ga at 1.89 to 1.90 Å and 2 Zn at 1.99 to 2.34 Å", "Bader_charge_e": -1.3, "shift_from_the_mean_eV": 0.27}, {"is_this_atom's": true, "share": 0.25, "neighbours": "1 Zn at 1.98 Å and 3 In at 2.15 to 2.17 Å", "Bader_charge_e": -1.28, "shift_from_the_mean_eV": -0.24}, {"share": 0.25, "neighbours": "1 Ga at 1.94 Å and 3 In at 2.21 to 2.23 Å", "Bader_charge_e": -1.3, "shift_from_the_mean_eV": -0.1}]}], "structure_in_r²SCAN": {"shape": "One Al lies on a 5-fold site of Zn, with 4 O at 1.75 to 1.83 Å. A 6-fold site of In is empty, 3.54 Å from the Al. The empty site of In is of kind 2 of 2, which has 6 O at 2.15 to 2.21 Å in the perfect crystal.", "largest_force_eV_per_Å": 0.03, "triplet_above_the_closed_shell_at_this_structure_and_k_point_eV": 2.55, "nearest_and_most_shifted_atoms": {"columns": "atom, x, y and z (Å from the defect's middle), Bader charge (e), and initial-state shift (eV; Al 2p, In 3d and O 1s) from its own site in the perfect crystal, or for one of the defect's own atoms from its reference", "rows": ["Al1 0.848 0.487 1.477 +2.49 -0.41", "O2 1.018 0.582 -0.260 -1.43 -1.46", "O3 0.875 2.260 1.869 -1.44 -0.24", "O4 2.400 -0.372 1.880 -1.44 -0.22", "O5 -0.721 -0.415 1.761 -1.44 -0.27", "O6 0.889 0.514 3.804 -1.34 -0.15", "O7 -2.702 -1.553 -2.576 -1.26 -1.72", "O8 -0.813 1.649 -2.674 -1.28 -1.44", "O9 -0.861 -2.619 -0.255 -1.28 -1.44", "O10 -2.701 0.561 -0.235 -1.28 -1.44", "O11 1.031 -1.528 -2.692 -1.28 -1.42", "In12 -2.437 2.262 -1.469 +1.94 -0.84", "In13 0.743 -3.240 -1.489 +1.94 -0.85", "In14 -2.477 -3.279 -1.476 +1.93 -0.96", "In15 0.783 2.307 -1.459 +1.94 -0.85", "In16 -4.083 -0.506 -1.459 +1.94 -0.98"]}, "references": {"Al_Ga(0)": "One Al lies on a 5-fold site of Ga, with 5 O at 1.80 to 2.08 Å."}, "primitive_cell_Å": ["6.6346 0.0248 0.0275", "-1.6479 2.8543 0.0000", "1.6985 0.9806 8.6074"], "supercell_matrix": [[-2, -3, 1], [0, 3, -1], [-1, -3, -1]], "nearest_image_Å": 13.2}, "run_times": ["r²SCAN relaxation in VASP, with core levels and a triplet's single point, 2 runs (167 to 168 atoms): 2,189 to 3,347 s each on 16 vCPUs (AMD EPYC).", "r²SCAN relaxation of the perfect cell in VASP, with core levels (168 atoms): 1,183 s on 16 vCPUs (AMD EPYC).", "r²SCAN single point in VASP, and its Bader charges in critic2, 3 runs (167 to 168 atoms): 760 to 781 s each on 16 vCPUs (AMD EPYC).", "r²SCAN single points without a core hole and with each, in VASP, from a semilocal warm-up, 3 runs (167 to 168 atoms): 2,372 to 2,516 s each on 16 vCPUs (AMD EPYC).", "HSE06 single point without a core hole, in VASP, from a semilocal warm-up, 3 runs (167 to 168 atoms): 2,967 to 4,202 s each on 16 vCPUs (AMD EPYC).", "HSE06 single point with a core hole, in VASP, from a semilocal warm-up, 8 runs (167 to 168 atoms): 2,294 to 3,411 s each on 16 vCPUs (AMD EPYC, Intel Xeon).", "PBEsol single points without a core hole and with each, in VASP, from a semilocal warm-up, 3 runs (167 to 168 atoms): 954 to 3,202 s each on 16 vCPUs (AMD EPYC).", "PBEsol single point without a core hole, in VASP, from a semilocal warm-up (168 atoms): 293 s on 16 vCPUs (AMD EPYC)."]}